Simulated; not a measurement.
{"formula": "Ti5Fe4Au", "space_group": "P4/mmm", "property": "orbital make-up of the electronic states", "method": {"name": "r²SCAN, with Löwdin's projections of the states", "program": "our DFT code", "known_error": "In our tests on 61 crystals, our DFT code and VASP agreed within 0.05 eV on a centre and 1 point on a share nine times in ten, but another choice of orbitals often changes a share by 10 to 60% of itself, and typically moves a centre by 0.1 eV, or by 0.3 for an early metal's d and 0.7 for a metal's p."}, "notes": ["Our DFT code projects the states on free atoms' orbitals, made orthogonal by Löwdin's method, and our own script averages over energy, so counts and shares are approximate.", "A shell's centre is the mean energy of the middle 80% of its filled states, over all its element's atoms, and its marks are the means around their 10% and 90% points. Its count includes its share of the bonds, so a formally empty shell has one too.", "Energies are from the Fermi level, and states are counted down to −12 eV, or −17 for Ti 3d. A shell may have gaps between its marks, so its centre is a mean and needn't be a level. Weight in a distant band can pull a mark far out, and the centre too.", "Densities of states are of both spins, and are converged to about 5%, except beside narrow peaks and in dips. Those at the Fermi level are averaged over about 0.1 eV, so beside a steep edge they take in its tail.", "The rest of the states lies in shells that aren't named, such as most elements' outer s, or in no orbital, as between the atoms. Most metals' empty p shells aren't projected on, so their neighbours' counts and shares take in part of that weight.", "These states are calculated without spin–orbit coupling, which would split Au 5d.", "The remaining notes are on the crystal's structure and ground state.", "r²SCAN puts the magnetic metals Cr, Fe and Co too low in energy beside many of their compounds, so one that has been made can seem unstable, most of all where that element is among its competing phases.", "r²SCAN can give a metal moments that are too large, or that the real one lacks, and can choose the wrong order."], "values": {"filled_shells": {"Ti 3d": {"electrons_per_atom": 2.9, "centre_eV": -1.98, "lower_mark_eV": -4.0, "upper_mark_eV": -0.5}, "Fe 3d": {"electrons_per_atom": 6.9, "centre_eV": -2.09, "lower_mark_eV": -3.4, "upper_mark_eV": -0.7}, "Au 5d": {"electrons_per_atom": 9.6, "centre_eV": -5.42, "lower_mark_eV": -6.4, "upper_mark_eV": -3.7}}, "states_at_the_fermi_level_per_eV_per_atom": 0.67, "mean_states_per_eV_per_atom_in_ranges_from_the_fermi_level": {"−1.5 to 0 eV": 1.04, "−0.3 to 0 eV": 0.68, "0 to 0.3 eV": 0.66, "0 to 1.5 eV": 0.92}, "shares_at_the_fermi_level_percent": {"Ti 3d": 42, "Fe 3d": 37, "Au 5d": 2, "the rest": 19}, "states_at_the_fermi_level_per_eV_per_atom_of_its_element": {"Ti 3d": 0.56, "Fe 3d": 0.63, "Au 5d": 0.13}}, "structure": {"cell": {"a": 3.013, "c": 15.631}, "sites": [["Ti", "1a", 0, 0, 0], ["Ti", "2g", 0, 0, 0.1902], ["Ti", "2g", 0, 0, 0.379], ["Fe", "2h", 0.5, 0.5, 0.0957], ["Fe", "2h", 0.5, 0.5, 0.289], ["Au", "1d", 0.5, 0.5, 0.5]], "relaxed_in": "r²SCAN", "starting_structure": "a calculated one from the Alexandria database"}, "ground_state": {"method": "r²SCAN", "program": "our DFT code", "energy_above_hull_meV_per_atom": 30, "magnetic_order": "antiferromagnetic"}, "notes_on_the_results": {"notes": ["Within 1.5 eV of the Fermi level the density of states, per eV and atom and averaged over about 0.1 eV, is highest (1.43) at +1.45 eV. Within 1.5 eV of the Fermi level it is lowest (0.61) at +0.20 eV."]}, "run_times": {"this_property": ["Our DFT code, r²SCAN single point with density of states, 2 runs (20 atoms, 1,452-point k-mesh for the density of states, spin-polarised): 2.8 min (972 k-points) and 5.4 min (432 k-points) on 16 vCPUs (AMD EPYC)."]}}